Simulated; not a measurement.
{"material": "Pnma SrZrO₃(010) on P-6m2 WC(10-10)", "what": "A dielectric film's permittivity, and the inverse capacitance of its ideal interface, calculated in r²SCAN+rVV10", "check_against_measurements": "The interface capacitance from this method failed its check against measurements, so it is only an ideal, abrupt interface's and shouldn't be taken for a real device's. On six measured capacitors it did worse than guessing, being about 60 m²/F too low for two of amorphous Al₂O₃, for which sapphire stood in, and from 7 too low to 9 too high for the others. The permittivities were far better than guessing, but also missed the bars that were set beforehand: the static one through a few crystals with soft modes, and the electronic one narrowly.", "cell": {"method": "Both lattices are from r²SCAN+rVV10 in VASP, and the electrode is strained to fit the film. This is the pair's smallest fit, whose faces needn't be those that would grow. The learned potential PET-MAD, with D3's dispersion, relaxed 32 placings and chose the endings and how the two lie. r²SCAN+rVV10 in our DFT code then relaxed the stack to 0.01 eV/Å, within any symmetry that it nearly had, and with the electrode's last 3 Å held where that potential left it. The DFT runs have no spin. It wasn't searched for unstable modes, and nothing tests whether the two would react.", "film": {"bulk_lattice_lengths_A": [5.826, 8.203, 5.782], "atoms": 70, "thickness_between_outer_atoms_A": 27.0, "plane_at_the_interface_before_relaxing": "2 Zr and 2 O"}, "electrode": {"bulk_lattice_lengths_A": [2.905, 2.905, 2.833], "atoms": 32, "thickness_between_outer_atoms_A": 8.0, "plane_at_the_interface_before_relaxing": "4 C", "strain_in_the_plane": "+2.1% and +0.3%"}, "shortest_distance_across": "2.29 Å, from the electrode's C to the film's Zr"}, "definitions": "The permittivity is along the film's normal. For a film of thickness t, 1/C per area is t/(ε ε₀) plus this one interface's inverse capacitance, and a capacitor's other interface adds its own. t counts from where the film would begin if all its atoms had the density of its middle, and each Å by which that plane is moved into the film adds 11.29/ε m²/F. A negative value only means that the film acts thinner than t. The added oxide thickness is the same quantity in Å of SiO₂. The electrode's imperfect screening is included. A small part of that, the Fermi level's rise within its bands, was worked out from its levels outside the program. Here t counts from 1.01 Å above the electrode's highest atom. Our DFT code's own output counts t from the input's dielectric_boundary, midway between the two sides, and lacks that small part, so it prints another value.", "with_relaxed_ions": {"method": "r²SCAN+rVV10, on 5×5 k-points with 0.15 eV of Gaussian smearing. A charged sheet over the film draws in 3×10¹² electrons per cm², and the values come from a straight line through the potential's change in the film. The ions relax in its field, at 0 K, with the film free along its normal and in shear but clamped in its plane. Constant forces cancel those that the first relaxation left.", "program": "Our DFT code (PAW, 500 eV)", "known_error": "The permittivity was a median of 4% from measurements at room temperature, on 39 crystals, but four of the five measured above 30 came out 18 to 110% too high. The inverse capacitance failed its check, and in trials on about 40 stacks a thicker film, a tighter relaxation or an electrode's finer k-mesh moved it by up to 0.8 m²/F, but for one that then fell into another structure.", "warnings": ["Some of these results are doubtful; see the notes after them."], "errors_from_the_lines_bend_and_any_leak_alone": {"permittivity": 0.3, "inverse_capacitance_m2_per_F": 0.04}, "static_permittivity": 34.5, "inverse_interface_capacitance_m2_per_F": -0.3, "added_oxide_thickness_A": -0.1, "notes_on_the_results": {"warnings": ["So high a permittivity rests on a soft mode, and is very sensitive to the lattice and the temperature."]}}, "with_frozen_ions": {"method": "r²SCAN+rVV10, on 5×5 k-points with 0.15 eV of Gaussian smearing. A charged sheet over the film draws in 3×10¹² electrons per cm², and the values come from a straight line through the potential's change in the film. The ions are frozen.", "program": "Our DFT code (PAW, 500 eV)", "known_error": "The permittivity was 5% too high on average, against 36 measured crystals. This inverse capacitance wasn't compared with measurements. A k-mesh twice as fine moved it by up to 0.3 m²/F on ten electrodes. VASP repeated it within 0.5 on five of the six stacks that had a value in both codes.", "errors_from_the_lines_bend_and_any_leak_alone": {"permittivity": 0.005, "inverse_capacitance_m2_per_F": 0.05}, "electronic_permittivity": 4.25, "inverse_interface_capacitance_m2_per_F": -0.7, "added_oxide_thickness_A": -0.2}, "bulk_crystal": {"method": "The dielectric response of the film's bulk crystal in r²SCAN+rVV10, along the film's normal, at 0 K and in a fixed cell", "program": "our DFT code", "known_error": "Against measurements, the electronic value was 5% too high on average (41 crystals). The static one was a median of 5% off (43), but up to 60% too high where a mode is soft, and over three times too high in rutile.", "pressure_at_this_lattice_GPa": -0.5, "static_permittivity": 36.0, "electronic_permittivity": 4.25}, "structure": {"about": "As relaxed above. The first 70 atoms are the film's.", "cell_in_the_plane_A": [[5.782, 0.0], [0.0, 5.826]], "symbols": "Sr Sr O O O O Zr Zr O O Sr Sr O O O O Zr Zr O O Sr Sr O O O O Zr Zr O O Sr Sr O O O O Zr Zr O O Sr Sr O O O O Zr Zr O O Sr Sr O O O O Zr Zr O O Sr Sr O O O O Zr Zr O O W C W C W C W C W C W C W C W C W C W C W C W C W C W C W C W C", "positions_A": "2.99 0.24 42.72; 5.65 3.15 42.72; 3.25 2.75 42.88; 5.39 5.66 42.88; 1.14 1.75 41.12; 1.72 4.67 41.12; 0.00 0.03 40.87; 2.86 2.94 40.87; 4.60 4.09 40.58; 4.04 1.18 40.58; 2.90 5.65 38.77; 5.74 2.73 38.77; 2.47 3.02 38.79; 0.39 0.11 38.79; 4.11 1.24 37.05; 4.54 4.16 37.05; 2.88 2.91 36.74; -0.02 0.00 36.74; 1.65 4.59 36.43; 1.22 1.67 36.43; 2.84 0.18 34.69; 0.02 3.09 34.69; 3.31 2.80 34.69; 5.33 5.72 34.69; 1.22 1.67 32.97; 1.64 4.58 32.97; -0.01 0.00 32.64; 2.88 2.91 32.64; 4.53 4.16 32.32; 4.11 1.25 32.32; 2.91 5.65 30.60; 5.73 2.73 30.60; 2.44 3.02 30.60; 0.42 0.11 30.60; 4.11 1.25 28.88; 4.53 4.16 28.88; 2.88 2.91 28.55; -0.02 0.00 28.55; 1.64 4.58 28.23; 1.22 1.67 28.23; 2.84 0.18 26.51; 0.02 3.09 26.51; 3.31 2.80 26.51; 5.33 5.72 26.51; 1.22 1.67 24.79; 1.64 4.58 24.79; -0.01 0.00 24.46; 2.87 2.91 24.46; 4.53 4.16 24.14; 4.11 1.25 24.14; 2.92 5.65 22.42; 5.73 2.74 22.42; 2.43 3.02 22.42; 0.43 0.11 22.42; 4.14 1.27 20.72; 4.51 4.18 20.72; 2.88 2.90 20.37; -0.02 -0.01 20.37; 1.60 4.54 20.03; 1.26 1.63 20.03; 2.81 0.14 18.31; 0.05 3.05 18.31; 3.38 2.84 18.33; 5.26 -0.08 18.33; 1.38 1.54 16.74; 1.48 4.45 16.74; 0.00 5.89 16.33; 2.86 2.97 16.33; 4.35 4.37 15.88; 4.29 1.46 15.88; 4.32 0.01 6.00; 5.77 1.46 6.70; 4.32 1.47 8.40; 5.76 0.01 9.24; 4.32 0.01 10.92; 5.76 1.46 11.72; 4.32 1.46 13.55; 0.06 5.84 14.04; 4.32 2.92 6.00; 5.77 4.38 6.70; 4.32 4.38 8.40; 5.76 2.92 9.24; 4.32 2.92 10.92; 5.76 4.38 11.73; 4.32 4.38 13.55; 0.01 2.92 13.96; 1.43 0.01 6.00; 2.87 1.46 6.70; 1.43 1.47 8.40; 2.88 0.01 9.24; 1.43 0.01 10.90; 2.89 1.47 11.73; 1.43 1.46 13.38; 2.85 5.83 13.96; 1.43 2.92 6.00; 2.87 4.38 6.70; 1.43 4.38 8.40; 2.88 2.92 9.24; 1.43 2.92 10.90; 2.89 4.37 11.72; 1.43 4.38 13.38; 2.80 2.92 14.04"}, "run_times": ["structure search with the learned potential PET-MAD and D3 (102 atoms): 155 s on 16 vCPUs (AMD EPYC).", "r²SCAN+rVV10 relaxation of the stack in our DFT code (102 atoms): 1,145 s on 16 vCPUs (AMD EPYC).", "r²SCAN+rVV10 gating of the stack with frozen ions in our DFT code (102 atoms): 563 s on 16 vCPUs (AMD EPYC).", "r²SCAN+rVV10 gating of the stack with relaxed ions in our DFT code (102 atoms): 1,176 s on 32 vCPUs (AMD EPYC).", "r²SCAN+rVV10 dielectric response of the bulk crystal in our DFT code (20 atoms): 129 s on 16 vCPUs (AMD EPYC)."]}